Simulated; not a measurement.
{"property": "core-level binding energies and their shifts (XPS)", "surface": "amorphous SiO₂ with 2.1 OSiMe₃ and 2.1 OH per nm²", "species": "acetone (acetone), after a reaction on the surface. It has become C4H9O (with CH3 from the slab, bonded to the surface's Si). Within the slab 1 Si–C bond opened.", "structure_from": "r²SCAN+rVV10 in our DFT code relaxed it, after a search with a learned potential. That search was for the whole adsorbate and met this product on the way, so other products may lie lower, and the barrier to it wasn't calculated. In that functional it lies at -1.66 eV from the clean slab and the free adsorbate.", "series": ["Core levels of the products of the adsorption of aldehydes and ketones on amorphous SiO₂ with 2.1 OSiMe₃ and 2.1 OH per nm², changing the groups on the carbonyl", "Core levels of the products of the adsorption of acetone on amorphous SiO₂, changing how the surface is ended"], "slab": "The slab was cut from a glass that the learned potential PET-MAD-S 1.6 quenched from the melt, and that r²SCAN+rVV10 relaxed to zero stress. Its lower part is held, and the cut bonds there are capped with H or OH. That potential chose which silanols to condense, and annealed the top, and r²SCAN+rVV10 then chose among several forms. SiMe₃ took the place of H in half of the silanols. Here its cell has 61 O, 32 Si, 42 H and 12 C in all, on 1.45 nm², which makes 0.69 of the added species per nm². This is one patch of 1.5 nm² of one glass, whose sites differ from each other and from other patches'. It has strained small rings, and hollows about 5 Å deep. The clean face is metastable, as a rearranged form of a slab of 137 atoms lies about 0.1 eV lower in r²SCAN+rVV10.", "definition": "A binding energy is the energy that takes one electron out of that atom's core shell, with the other electrons relaxed and the nuclei held, as in the main line of an X-ray photoelectron spectrum (XPS). It counts from the clean face's vacuum level, with the substrate's own lines held where they are on the clean face, as spectra are aligned in practice. A measured spectrum counts from the sample's Fermi level, and so lies several eV lower, so it's the distances between the lines here, the substrate's included, that compare with one. A shift is this line less the other, so that a positive one is a higher binding energy. Its initial-state part is the change in the depth of the shell's Kohn–Sham level without a hole, and its final-state part is the rest, which is negative where the hole is better screened. Satellites, multiplets and vibrations are left out.", "method": "Plane-wave PAW DFT in VASP 6.6.1, in r²SCAN, HSE06 and PBEsol, all on that one structure, with a cutoff of 450 eV, real-space projectors, Gaussian smearing of 0.05 eV, the Γ point, and the Coulomb kernel cut off across the vacuum. The PAW files are O, Si_GW, H and C. Each energy is the difference of two self-consistent total energies, with and without the hole (ΔSCF). The hole is spherical and has no spin, and the rest of the core is frozen. The runs have no spin. The electron leaves the slab. Our own classical correction turns the thin slab, with a hole in every cell, into a thick solid with one hole. It treats the hole as a charge in a layered dielectric (after Komsa and Pasquarello, Phys. Rev. Lett. 110, 095505, 2013), whose permittivity is the slab's own answer to a field in r²SCAN. With a hole the bands' fillings are held, with few or no empty bands, so VASP's warnings of too few bands and of their order are expected. The energy is minimised until a step gains under 3 meV, or for at most 16 steps (twice, if those still gain over 30), in PBEsol from the ground state's orbitals, and then in each other functional from the last one's. That aims at the state which grows out of the ground state, though where the hole pulls an empty level down, electrons can drift into it. Charges are Bader's, from critic2, and count the hole's own. They're only a rough guide to a shift, since a hole makes its atom's basin swell, and the border between two atoms of one element moves easily. So a species' gain of Bader electrons overstates what the hole draws from the slab, most of all where its atom is bonded to the surface. A bond here is a distance within about 0.4 Å of the sum of two covalent radii.", "scale": "The calculation gives only differences, so each functional is made to match one measured line of each element, which no shift depends on: O 1s at 539.9 eV in H2O gas (as given by Ozaki et al., 2016); C 1s at 290.84 eV in CH4 gas (as given by Wang and Chong, 2025); Si 2p3/2 at 107.1 eV in SiH4 gas (our estimate from the 107.3 eV that Ozaki et al., 2016 give for Si 2p, which we take for the doublet's centre).", "known_errors": "Our lab check was on OH, water and small molecules on oxides, half of them on TiO₂. r²SCAN missed 14 measured shifts between two lines of one element in one sample by 0.30 eV on average, or 11% of their mean size (HSE06 by 0.31 eV and PBEsol by 0.29 eV), and by 1.1 at most, and had the right sign in 14 of the 14 of 0.2 eV or more. It missed 4 distances between lines of unlike elements by 0.34 eV on average, or 0.16% (HSE06 by 0.26 eV and PBEsol by 0.53 eV), and by 0.5 at most. That met our own marks. It had no case like this one, with such a species on this sort of substrate, so these values' errors may be larger. On the molecules by which we chose the PAW files, r²SCAN's shifts differed on average from those of all-electron PySCF, whose whole core relaxes, by 0.03 eV for O (2%; 8 molecules; 0.05 eV in the final-state part alone), 0.05 eV for C (1%; 10 molecules; 0.03 eV in the final-state part alone) and 0.18 eV for Si (7%; 6 molecules; 0.11 eV in the final-state part alone). In tests on a few insulators and semiconductors, a line moved by 0.03 eV on average and 0.16 at most with the holes twice as far apart, at the same coverage (21 holes, in PBEsol); by 0.03 eV on average and 0.10 at most with a thicker slab (9 holes, in PBEsol); by 0.01 eV on average and 0.08 at most with a finer k-mesh (15 holes, in PBEsol); by 0.03 eV on average and 0.13 at most with a cutoff of 600 eV and exact projectors (9 holes, in r²SCAN). Between our thin slabs of one compound, the distance of the substrate's own lines from each other varies by up to about 0.4 eV (0.7 in SrTiO₃). No shift of a surface species from a free molecule was checked against measurements, and such a one also has the error of the face's vacuum level. The lines are for this coverage, and include the field of the species in the other cells. In three PBEsol tests outside metals, a quarter of the coverage moved a line by 0.14 to 0.37 eV, or 14 to 27% of the species' change to the vacuum level. A line also depends on its structure: bonds 0.02 Å shorter moved one molecule's Hf 4f by 0.22 eV.", "substrate": {"about": "Its own lines are of a hole on one atom near the clean slab's middle, which is only 7 Å under its outermost atoms, moved by their initial-state shifts to the mean of that element's atoms there.", "binding_energy_eV": {"Si 2p3/2": {"r²SCAN": 108.38, "HSE06": 108.42, "PBEsol": 108.13}, "O 1s": {"r²SCAN": 537.58, "HSE06": 537.54, "PBEsol": 537.54}}, "standard_deviation_of_those_atoms'_levels_in_r²SCAN_eV": {"Si": 0.18, "O": 0.16}, "electronic_permittivity_in_the_slab's_middle_in_r²SCAN": 2.3, "change_of_the_vacuum_level_from_the_clean_face's_in_r²SCAN_eV": 0.01}, "lines": [{"line": "O 1s", "atom": "O1", "which_is": "O in C3H6O, bonded to C, and to Si of the surface", "atoms_like_it_with_itself": 1, "bond_lengths_ang": {"C": [1.44], "surface Si": [1.63]}, "height_over_the_clean_face's_outermost_heavy_atom_ang": -0.2, "binding_energy_eV": {"r²SCAN": 536.46, "HSE06": 536.42, "PBEsol": 536.52}, "shifts": [{"from": "the substrate's own line", "eV": {"r²SCAN": -1.13, "HSE06": -1.12, "PBEsol": -1.02}, "initial-state_part_in_r²SCAN_eV": -1.03, "final-state_part_in_r²SCAN_eV": -0.1}, {"from": "free acetone's O bonded to C", "eV": {"r²SCAN": -1.32, "HSE06": -1.37, "PBEsol": -1.36}, "initial-state_part_in_r²SCAN_eV": -0.21, "final-state_part_in_r²SCAN_eV": -1.11}], "in_r²SCAN": {"bader_charge_without_and_with_the_hole_e": [-1.41, -0.8], "species'_gain_of_bader_electrons_with_the_hole": 0.34, "correction_for_the_hole's_images_already_included_eV": 2.55}}, {"line": "C 1s", "atom": "C2", "which_is": "C in C3H6O, bonded to O and 2 C, and to C of the surface", "atoms_like_it_with_itself": 1, "bond_lengths_ang": {"O": [1.44], "C": [1.52, 1.53], "surface C": [1.52]}, "height_over_the_clean_face's_outermost_heavy_atom_ang": 0.6, "binding_energy_eV": {"r²SCAN": 291.43, "HSE06": 291.5, "PBEsol": 291.46}, "shifts": [{"from": "free acetone's C bonded to O and 2 C", "eV": {"r²SCAN": -2.27, "HSE06": -2.33, "PBEsol": -2.24}, "initial-state_part_in_r²SCAN_eV": -0.87, "final-state_part_in_r²SCAN_eV": -1.4}], "in_r²SCAN": {"bader_charge_without_and_with_the_hole_e": [0.57, -0.54], "species'_gain_of_bader_electrons_with_the_hole": 0.64, "correction_for_the_hole's_images_already_included_eV": 2.62}}, {"line": "C 1s", "atom": "C3", "which_is": "C in C3H6O, bonded to 3 H and C", "atoms_like_it_with_itself": 2, "bond_lengths_ang": {"H": [1.09, 1.09, 1.09], "C": [1.53]}, "height_over_the_clean_face's_outermost_heavy_atom_ang": -0.2, "binding_energy_eV": {"r²SCAN": 289.42, "HSE06": 289.43, "PBEsol": 289.38}, "shifts": [{"from": "free acetone's C bonded to 3 H and C", "eV": {"r²SCAN": -1.71, "HSE06": -1.73, "PBEsol": -1.75}, "initial-state_part_in_r²SCAN_eV": -0.68, "final-state_part_in_r²SCAN_eV": -1.03}], "in_r²SCAN": {"bader_charge_without_and_with_the_hole_e": [-0.04, -1.11], "species'_gain_of_bader_electrons_with_the_hole": 0.23, "range_of_the_like_atoms'_initial-state_shifts_from_this_one_eV": [0.0, 0.07], "correction_for_the_hole's_images_already_included_eV": 2.57}}, {"line": "Si 2p3/2", "atom": "Si4", "which_is": "surface Si bonded to O and 2 C, and to O of the species", "atoms_like_it_with_itself": 1, "bond_lengths_ang": {"O": [1.65], "C": [1.84, 1.86], "species O": [1.63]}, "height_over_the_clean_face's_outermost_heavy_atom_ang": -1.5, "binding_energy_eV": {"r²SCAN": 106.18, "HSE06": 106.2, "PBEsol": 106.06}, "shifts": [{"from": "the substrate's own line", "eV": {"r²SCAN": -2.2, "HSE06": -2.22, "PBEsol": -2.07}, "initial-state_part_in_r²SCAN_eV": -1.96, "final-state_part_in_r²SCAN_eV": -0.24}], "in_r²SCAN": {"bader_charge_without_and_with_the_hole_e": [3.01, 2.63], "correction_for_the_hole's_images_already_included_eV": 2.46}}, {"line": "C 1s", "atom": "C5", "which_is": "surface C bonded to 3 H, and to C of the species", "atoms_like_it_with_itself": 1, "bond_lengths_ang": {"H": [1.09, 1.09, 1.09], "species C": [1.52]}, "height_over_the_clean_face's_outermost_heavy_atom_ang": 1.2, "binding_energy_eV": {"r²SCAN": 289.5, "HSE06": 289.52, "PBEsol": 289.48}, "in_r²SCAN": {"bader_charge_without_and_with_the_hole_e": [0.07, -1.08], "correction_for_the_hole's_images_already_included_eV": 2.67}}], "agreement_of_the_functionals": {"shifts_whose_sign_they_agree_on": 5, "shifts_whose_sign_they_disagree_on": 0, "their_mean_span": "0.09 eV, or 5% of the shifts' mean size"}, "clean_face's_top_atoms'_binding_energies_in_r²SCAN_eV": ["C bonded to 3 H and Si, 0.3 Å deep: 289.12", "Si bonded to O and 3 C, 1.4 Å deep: 105.89", "O bonded to H and Si, 3.2 Å deep: 537.10", "O bonded to H and Si, 3.8 Å deep: 538.13", "O bonded to 2 Si, 4.9 Å deep: 537.47", "Si bonded to 4 O, 3.9 Å deep: 107.62", "Si bonded to 4 O, 4.1 Å deep: 108.18"], "structure": {"about": "In Å, with z along the outward normal. The atoms with lines are numbered, and the rest of the species and the slab's nearest atoms follow.", "cell_ang": [[12.048, 0.0, 0.0], [-0.184, 12.041, 0.0], [0.0, 0.0, 26.0]], "atoms": ["O1 0.00 0.00 0.00", "C2 -0.80 0.83 0.86", "C3 -1.47 1.95 0.06", "Si4 0.91 0.34 -1.31", "C5 -1.86 -0.09 1.45", "C 0.09 1.40 1.95", "H 0.85 2.07 1.53", "H -0.50 1.97 2.68", "H 0.60 0.59 2.48", "H -2.12 2.54 0.72", "H -2.08 1.53 -0.74", "H -0.74 2.63 -0.37", "H -2.53 0.47 2.11", "H -2.45 -0.54 0.65", "H -1.39 -0.89 2.02", "O -0.06 0.85 -2.54", "C 1.67 -1.24 -1.86", "C 2.19 1.65 -0.96", "H 1.76 2.60 -0.66", "H 0.90 -1.99 -2.05", "H 2.22 -1.10 -2.79", "H 2.86 1.32 -0.15", "H 2.37 -1.64 -1.12", "H 2.81 1.84 -1.84", "H -0.55 -2.50 0.19", "O -3.01 0.32 -2.91", "H -4.85 0.89 -0.72", "H -1.61 5.36 -0.27", "O -1.92 2.53 -3.56", "O 0.49 3.38 -3.00", "H -1.18 5.18 -1.96", "Si -0.38 2.07 -3.51", "H -3.64 -0.36 -2.62", "H -4.83 -0.37 0.53", "Si -3.32 1.70 -3.65", "O -4.50 2.52 -2.91"]}, "run_times": ["the ground state of a slab in VASP, in PBEsol and then r²SCAN and then HSE06, with its answer to a field (147 atoms): 1,221 s on 16 vCPUs (AMD EPYC).", "a core hole of a slab in VASP, in PBEsol and then r²SCAN and then HSE06, 5 runs (147 atoms): 817 to 1,078 s each on 16 vCPUs (AMD EPYC, Intel Xeon)."]}